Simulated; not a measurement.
{"material": "P6/mmm AlB₂(10-12) on I4₁/amd Mo₂N(001)", "family": "joints between two conductors", "design": {"substrate": "Mo2N", "film": "AlB2", "fit": 1}, "method": "One abrupt interface between two stoichiometric slabs in vacuum, at 0 K, with the film strained to the substrate. Indices are on the axes of each space group's standard setting. Each crystal was relaxed beforehand in r²SCAN+rVV10 in VASP. The learned potential PET-MAD ranked its faces and endings, and with D3 chose the arrangement, and but for magnetic metals and some other magnets set the film's thinning and inner displacements and each slab's far face, which DFT holds as they are. r²SCAN+rVV10 in our DFT code (PAW, 480 eV, dipole correction) relaxed up to 6 Å on each side of the interface, and the same atoms of each slab alone, for up to three pairs of endings. The values are those of the pair with the highest work of separation less the cost of its two cuts, which is the potential's less what the bare slabs gain in DFT.", "check_against_measurements": {"summary": "The works were compared with published values for 30 pairs. The 6 pairs of solid elements, whose values rest on estimated surface energies, were 0.27 J/m² off (root mean square), but the 24 of a metal on a carbide, nitride or boride, mostly measured as liquid drops and then raised by 28% (the median by which the solid metals' calculated surface energies exceed their liquids' measured surface tensions), were 1.3 J/m² too high on average, and their differences hardly beat predicting none (1.15 against 1.26 J/m²). The work functions of 41 faces, nearly all of elements, were 0.31 eV off, and 0.11 eV too low on average. Works between other compounds, and the distance, are unchecked. About a fifth of the library was added after this comparison: most of its magnets, ordered alloys and semimetals, every crystal of over 24 atoms, and those with Pr, Nd or a noble gas.", "properties": {"work of separation": {"bar": "missed, with an error in a change of 1.18 J/m², against a bar of 0.45 and 1.44 for predicting no change", "least_change_taken_as_resolved": "1.45 J/m²"}, "contact potential": {"bar": "missed, with an error in a change of 0.41 eV, against a bar of 0.30 and 0.82 for predicting no change", "least_change_taken_as_resolved": "0.45 eV"}}}, "warnings": ["Nothing tests how far the two crystals would react in time, or whether this interface could be grown. Other faces, endings or oxygen contents can give very different values."], "substrate": {"formula": "Mo2N", "space_group": "I4_1/amd", "lattice_lengths_A": [4.255, 4.255, 7.913], "face": "(001)", "cells_in_the_ending": 1, "outer_planes_before_relaxing": "Mo₂N, Mo₂N at 2.1 Å", "on_the_relaxed_bare_face": "each element's outermost atom lies at a depth of 0.0 Å for N and 0.3 Å for Mo", "bare_work_function_eV": 3.78}, "film": {"formula": "AlB2", "space_group": "P6/mmm", "lattice_lengths_A": [2.988, 2.988, 3.265], "face": "(10-12)", "cells_in_the_ending": 1, "outer_planes_before_relaxing": "B, B at 0.5 Å, Al at 0.9 Å, B at 1.4 Å", "on_the_relaxed_bare_face": "each element's outermost atom lies at a depth of 0.0 Å for B and 0.4 Å for Al", "note": "The lattice lengths are the unstrained crystal's, and the bare levels the strained film's.", "bare_work_function_eV": 4.95}, "fit": "2 cells of AlB₂(10-12) on 2 of Mo₂N(001), with [10-1-1] along [110], in 36.2 Å² and 84 atoms; the film is strained by +0.7% and −1.7% in the plane and +1.0% along its normal", "values": {"work_of_separation_J_per_m2": 3.38, "shortest_distance_across_A": 2.18, "contact_potential_eV": 1.17}, "standard_errors": {"work_of_separation_J_per_m2": 0.04, "contact_potential_eV": 0.53, "shortest_distance_across_A": 0.12}, "definitions": {"work_of_separation_J_per_m2": "The energy to part the interface into two relaxed slabs, with the film still strained.", "shortest_distance_across_A": "The shortest distance between an atom of the substrate and one of the film.", "contact_potential_eV": "The film's work function less the substrate's, on the bare faces that join.", "standard_errors": "Rough allowances for tied endings, a field in a slab, charge in r²SCAN's bands or a semimetal's gap on the k-mesh. They aren't statistical, and leave out the method's own error."}, "search": ["the learned potential PET-MAD, with D3's dispersion, relaxed 32 placings of 2 pairs of endings, and has a work of separation of 3.62 J/m² for this one", "Mo₂N ends, before relaxing and in one cell of its face, in Mo₂N, Mo₂N at 2.1 Å", "AlB₂ ends, before relaxing and in one cell of its face, in B, B at 0.5 Å, Al at 0.9 Å, B at 1.4 Å"], "other_endings": ["in the same DFT with AlB₂ ending in Al, B at 0.5 Å, B at 0.9 Å, Al at 1.4 Å, which ranks 0.08 J/m² behind: contact potential +0.10 eV and work of separation 3.30 J/m², with a bare work function of 3.88 eV for AlB₂ and Al–N nearest across (its joined cell's furthest atom, of Al, moved 0.71 Å; less sure, for a rearranged bare slab)", "another pair of endings ties with the first, in this ranking or in the potential's alone, so its values could have come first"], "bonding": "shortest distance across 2.18 Å (B–Mo, the film's atom first); contacts within 1.17 times their covalent radii and 0.7 Å of both atoms' shortest: B–Mo 22.1 per nm² at 2.18–2.57 Å, Al–Mo 11.0 per nm² at 2.77–2.93 Å", "structure": {"cell_A": [[4.255, 4.255, 0.0], [-4.255, 4.255, 0.0], [0.0, 0.0, 35.84]], "symbols": "Mo N Mo Mo N Mo Mo N Mo Mo N Mo Mo N Mo Mo N Mo Mo N Mo Mo N Mo Mo N Mo Mo N Mo Mo N Mo Mo N Mo Al B B Al B B Al B B Al B B Al B B Al B B Al B B Al B B Al B B Al B B Al B B Al B B Al B B Al B B Al B B Al B B", "substrate_atoms": 36, "positions_from_the_learned_potential_A": [[2.1, 2.26, 7.06], [-0.03, 2.05, 6.77], [-0.01, 8.48, 7.11], [-2.15, 4.26, 8.82], [2.09, 2.11, 9.06], [-0.03, 6.33, 8.94], [4.22, 4.28, 10.86], [-2.18, 4.26, 10.94], [-2.11, 6.39, 11.13], [0.01, 2.13, 12.77], [-4.2, 4.25, 12.95], [2.18, 4.26, 13.03], [-2.09, 6.39, 14.64], [0.03, 2.14, 14.86], [-4.22, 4.27, 15.08], [-1.96, 4.34, 16.91], [-2.06, 6.41, 16.63], [0.07, 6.35, 16.88], [-2.15, 2.26, 7.06], [-0.03, 6.31, 6.77], [-0.01, 4.22, 7.11], [2.1, 4.26, 8.82], [2.09, 6.36, 9.06], [-0.03, 2.08, 8.94], [-0.03, 4.28, 10.86], [2.08, 4.26, 10.94], [-2.11, 2.13, 11.13], [-0.03, 6.38, 12.73], [0.06, 4.26, 12.96], [-2.09, 4.26, 13.01], [-2.11, 2.12, 14.99], [0.05, 6.4, 14.79], [0.04, 4.26, 15.09], [2.12, 4.2, 16.82], [-2.07, 2.14, 17.07], [0.02, 2.24, 17.0], [-2.3, 4.05, 29.07], [0.36, 6.7, 28.46], [-0.2, 8.27, 28.15], [-1.79, 6.68, 27.99], [-3.37, 5.09, 27.26], [0.31, 2.39, 26.77], [0.8, 7.14, 26.31], [-0.81, 5.53, 25.81], [-1.36, 7.1, 25.36], [-2.97, 5.5, 24.94], [-0.33, 8.13, 24.47], [-0.88, 1.2, 24.0], [-0.38, 5.96, 23.54], [-1.99, 4.34, 23.08], [-2.55, 5.9, 22.6], [-4.17, 4.29, 22.16], [-1.52, 6.94, 21.7], [2.18, 4.26, 21.28], [-1.59, 4.76, 20.74], [1.07, 7.4, 20.35], [-3.75, 4.72, 19.89], [-1.03, 7.44, 19.24], [-2.73, 5.75, 18.94], [1.07, 3.18, 18.67], [-0.17, 1.92, 29.07], [2.48, 4.57, 28.46], [1.93, 6.14, 28.15], [0.34, 4.55, 27.99], [-1.24, 2.97, 27.26], [-1.81, 4.52, 26.77], [2.93, 5.01, 26.31], [1.32, 3.4, 25.81], [0.76, 4.97, 25.36], [-0.84, 3.37, 24.94], [1.8, 6.01, 24.47], [-3.01, 3.32, 24.0], [1.75, 3.83, 23.54], [0.14, 2.22, 23.08], [-0.42, 3.79, 22.61], [-2.04, 2.18, 22.16], [0.61, 4.82, 21.71], [0.05, 6.39, 21.27], [0.54, 2.63, 20.75], [3.19, 5.28, 20.36], [-1.61, 2.6, 19.94], [1.1, 5.3, 19.29], [-0.6, 3.61, 18.94], [-1.04, 5.28, 18.66]], "relaxed_positions_A": [[2.1, 2.26, 7.06], [-0.03, 2.05, 6.77], [-0.01, 8.48, 7.11], [-2.15, 4.26, 8.82], [2.09, 2.11, 9.06], [-0.03, 6.33, 8.94], [4.22, 4.28, 10.86], [-2.18, 4.26, 10.94], [-2.11, 6.39, 11.13], [-0.01, 2.13, 12.84], [-4.24, 4.24, 12.96], [2.14, 4.24, 13.05], [-2.1, 6.38, 14.67], [0.02, 2.13, 14.99], [-4.23, 4.28, 15.09], [-1.98, 4.36, 17.04], [-2.06, 6.41, 16.62], [0.09, 6.4, 16.88], [-2.15, 2.26, 7.06], [-0.03, 6.31, 6.77], [-0.01, 4.22, 7.11], [2.1, 4.26, 8.82], [2.09, 6.36, 9.06], [-0.03, 2.08, 8.94], [-0.03, 4.28, 10.86], [2.08, 4.26, 10.94], [-2.11, 2.13, 11.13], [-0.02, 6.39, 12.74], [0.02, 4.25, 12.98], [-2.11, 4.26, 13.01], [-2.16, 2.12, 14.95], [0.01, 6.38, 14.79], [0.06, 4.26, 15.14], [2.15, 4.22, 16.81], [-2.03, 2.14, 17.03], [0.05, 2.23, 17.12], [-2.28, 4.09, 29.23], [0.38, 6.74, 28.61], [-0.18, 8.31, 28.3], [-1.77, 6.72, 28.15], [-3.35, 5.13, 27.42], [0.33, 2.43, 26.93], [0.82, 7.18, 26.46], [-0.79, 5.57, 25.97], [-1.34, 7.14, 25.51], [-2.95, 5.54, 25.1], [-0.31, 8.18, 24.62], [-0.86, 1.24, 24.16], [-0.36, 6.0, 23.7], [-1.97, 4.39, 23.23], [-2.52, 5.96, 22.78], [-4.13, 4.35, 22.26], [-1.49, 6.99, 21.87], [2.22, 4.32, 21.42], [-1.51, 4.85, 20.81], [1.12, 7.48, 20.48], [-3.68, 4.81, 20.03], [-0.9, 7.59, 19.17], [-2.66, 5.84, 19.04], [1.13, 3.25, 18.72], [-0.15, 1.96, 29.23], [2.5, 4.61, 28.61], [1.95, 6.18, 28.3], [0.36, 4.6, 28.15], [-1.22, 3.01, 27.42], [-1.79, 4.56, 26.93], [2.95, 5.05, 26.46], [1.34, 3.44, 25.97], [0.78, 5.01, 25.51], [-0.82, 3.41, 25.1], [1.82, 6.05, 24.62], [-2.99, 3.37, 24.16], [1.77, 3.88, 23.7], [0.16, 2.26, 23.23], [-0.39, 3.84, 22.78], [-2.0, 2.23, 22.26], [0.64, 4.87, 21.87], [0.09, 6.45, 21.41], [0.62, 2.72, 20.82], [3.25, 5.35, 20.48], [-1.55, 2.68, 20.04], [1.18, 5.4, 19.31], [-0.53, 3.71, 19.03], [-0.99, 5.36, 18.72]], "largest_force_eV_per_A": 0.067}, "run_times": ["structure search with the learned potential PET-MAD and D3 (84 atoms): 210 s on 16 vCPUs (AMD EPYC).", "r²SCAN+rVV10 relaxation of a slab in our DFT code, 5 runs (36 to 84 atoms): 43 to 378 s each on 16 vCPUs (AMD EPYC).", "r²SCAN+rVV10 single point of a slab in our DFT code, 5 runs (36 to 84 atoms): 21 to 172 s each on 16 vCPUs (AMD EPYC, Intel Xeon)."]}